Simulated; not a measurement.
{"formula": "Ag3(PF6)F2", "space_group": "C222", "property": "Seebeck coefficient against doping and temperature", "of": {"carriers": "electrons"}, "method": {"name": "Boltzmann equation at a constant relaxation time, on r²SCAN's bands with spin–orbit coupling and without rVV10", "program": "The DFT code and BoltzTraP2 26.3.1", "known_error": "In our only tests with gaps over 1 eV in r²SCAN, on three oxides and TiCoSb, whose gaps reach 2.2 eV, it fell short of all 14 measured coefficients, typically by a third. Our checks add no k-points between the lines that a note describes, so a value can occasionally be off by several times what they show, above all where many bands cross near an edge, as in a supercell."}, "notes": ["Each mass is that of one parabolic band with as many electrons and the same conductivity or Seebeck coefficient.", "The values without an axis are for grains of all orientations side by side.", "While one sign of carrier conducts, the coefficient depends on how the relaxation time changes with energy, and not on its length. The second set of values has scattering in proportion to the density of states, which in doped crystals missed measurements by more, nearly always falling short, and sometimes had the wrong sign.", "The highest power factor is sought among the dopings of 10¹⁷ to 10²¹ per cm³ that give the coefficient the carriers' own sign, and leave the Fermi level within 0.5 eV of the gap.", "Doping only moves the Fermi level in the static crystal's bands, which is crude at 10²¹ per cm³. Phonon drag and polarons are left out, and whether the crystal can be so doped or so heated isn't calculated.", "The remaining notes are on the crystal's structure and ground state.", "r²SCAN+rVV10 puts Cu's and Ag's filled d levels too high, so such a compound's gap is typically 1 to 2 eV too narrow, and can close."], "caution": "The crystal's structure or ground state is in some doubt; see the notes after the results.", "values": {"net_doping_per_cm3": [1e+18, 1e+19, 1e+20, 1e+21], "seebeck_coefficient_microvolt_per_K": {"300 K": [-465, -270, -104, -23], "600 K": [-556, -359, -174, -44], "900 K": [-609, -411, -220, -65]}, "seebeck_coefficient_with_scattering_by_density_of_states_microvolt_per_K": {"300 K": [-419, -226, -70, -21], "600 K": [-506, -309, -129, -39], "900 K": [-560, -362, -175, -55]}, "seebeck_coefficient_by_axis_microvolt_per_K": {"a": {"300 K": [-468, -274, -108, -26], "600 K": [-564, -367, -182, -50], "900 K": [-619, -422, -231, -71]}, "b": {"300 K": [-466, -272, -106, -24], "600 K": [-561, -364, -180, -47], "900 K": [-616, -418, -227, -68]}, "c": {"300 K": [-459, -264, -94, 1], "600 K": [-536, -338, -148, -1], "900 K": [-573, -375, -179, -11]}}, "conductivity_over_relaxation_time_1e18_per_ohm_m_s": {"300 K": [0.035, 0.35, 3.4, 27], "600 K": [0.034, 0.34, 3.3, 27], "900 K": [0.032, 0.32, 3.2, 27]}, "conductivity_over_relaxation_time_by_axis_1e18_per_ohm_m_s": {"a": {"300 K": [0.033, 0.33, 3.3, 32], "600 K": [0.033, 0.33, 3.3, 32], "900 K": [0.033, 0.33, 3.3, 32]}, "b": {"300 K": [0.047, 0.47, 4.7, 43], "600 K": [0.046, 0.46, 4.6, 42], "900 K": [0.045, 0.45, 4.5, 42]}, "c": {"300 K": [0.026, 0.26, 2.4, 6.9], "600 K": [0.022, 0.22, 2.0, 6.9], "900 K": [0.019, 0.19, 1.7, 6.6]}}, "undoped_seebeck_coefficient_microvolt_per_K": {"900 K": -952}, "undoped_seebeck_coefficient_with_scattering_by_density_of_states_microvolt_per_K": {"900 K": -1004}, "undoped_seebeck_coefficient_by_axis_microvolt_per_K": {"a": {"900 K": -861}, "b": {"900 K": -1016}, "c": {"900 K": -967}}, "undoped_conductivity_over_relaxation_time_1e18_per_ohm_m_s": {"900 K": 0.00018}, "undoped_conductivity_over_relaxation_time_by_axis_1e18_per_ohm_m_s": {"a": {"900 K": 0.0002}, "b": {"900 K": 0.00025}, "c": {"900 K": 0.0001}}, "undoped_carriers_of_each_sign_per_cm3": {"900 K": 5400000000000000.0}, "fermi_level_above_the_conduction_band_bottom_eV": {"300 K": [-0.07, -0.01, 0.09, 0.4], "600 K": [-0.21, -0.08, 0.06, 0.4], "900 K": [-0.36, -0.18, 0.02, 0.39]}, "conductivity_mass_in_electron_masses": {"300 K": [0.79, 0.8, 0.82, 1.0], "600 K": [0.83, 0.83, 0.85, 1.0], "900 K": [0.87, 0.87, 0.89, 1.1]}, "seebeck_mass_in_electron_masses": {"300 K": [0.8, 0.8, 0.81, 0.75], "600 K": [0.81, 0.81, 0.82, 0.75], "900 K": [0.81, 0.81, 0.82, 0.73]}, "highest_power_factor_over_relaxation_time_1e10_W_per_m_K2_s": {"300 K": 3.8, "600 K": 10, "900 K": 17}, "doping_at_that_power_factor_per_cm3": {"300 K": 6e+19, "600 K": 2e+20, "900 K": 3e+20}, "seebeck_coefficient_at_that_power_factor_microvolt_per_K": {"300 K": -132, "600 K": -139, "900 K": -151}, "gap_of_these_bands_eV": 1.8}, "structure": {"cell": {"a": 5.476, "b": 7.433, "c": 8.818}, "sites": [["Ag", "2a", 0, 0, 0], ["Ag", "4k", 0.25, 0.25, 0.7929], ["P", "2d", 0, 0, 0.5], ["F", "4g", 0, 0.2865, 0], ["F", "4h", 0, 0.2149, 0.5], ["F", "8l", 0.2099, -0.0032, 0.6307]], "relaxed_in": "r²SCAN+rVV10", "starting_structure": "a calculated one from the Alexandria database"}, "ground_state": {"method": "r²SCAN+rVV10", "program": "dft", "energy_above_hull_meV_per_atom": 115, "magnetic_order": "none"}, "notes_on_the_results": {"notes": ["The bands have a gap of 1.80 eV, against a gap of 1.85 eV without spin–orbit coupling.", "Within 0.3 eV of their bottom, the conduction bands have minima at Γ (one valley).", "The sums count the calculated bands' states within 1.2 eV of the band edges, with BoltzTraP2's limit on the Fermi function's argument (fd._FD_XMAX) set to 60. For the second set, our script finds the mean squared velocity at each energy in bins of 0.005 meV, on up to eight randomly shifted k-meshes.", "BoltzTraP2 interpolated the bands from 287 k-points that symmetry leaves distinct, and misses further points near the edges by about 1 meV. The crystal's lattice planes lie up to 8.8 Å apart, so each k-point near a band edge was put on a line of 16 across the zone, at right angles to those planes. As a check, the sums were repeated with lines of half as many, and with a Fourier series that is smoother from one line to the next, each time with other random shifts. That changes the given tables of Seebeck coefficients and conductivities by 1% or less, with a coefficient's size taken as at least 86 μV/K and at most 500.", "The undoped values hang on the gap, and the coefficient above all on the assumption that electrons and holes have the same relaxation time. At 900 K they hold only for a perfect crystal, since a real one's defects can outnumber so few carriers. At 300 and 600 K so few carriers cross the gap that they aren't given.", "The remaining notes are on the crystal's structure and ground state.", "The crystal's relaxation moved far from the starting structure.", "The crystal's strongest bonds, judged by their lengths, formed layers before its relaxation, and now form a three-dimensional network."]}, "run_times": {"this_property": ["r²SCAN single point, 2 runs (12 atoms): 12 s (48 k-points) and 30 s (256 k-points) on 4 vCPUs (AMD EPYC).", "r²SCAN single point with band energies, 2 runs (12 atoms, 48 k-points): 13 s (bands at 18 k-points) and 24 s (bands at 80 k-points) on 4 vCPUs (AMD EPYC).", "r²SCAN+SOC single point with band energies, 2 runs (12 atoms, 48 k-points): 10 s (bands at 55 k-points) and 27 s (bands at 57 k-points) on 16 vCPUs.", "r²SCAN+SOC single point with band energies (12 atoms, 48 k-points, bands at 4 k-points): 39 s on 4 vCPUs (Intel Xeon).", "r²SCAN+SOC single point with band energies (12 atoms, 48 k-points, bands at 205 k-points): 89 s on 16 vCPUs (Intel Xeon).", "BoltzTraP2, band interpolation and Boltzmann transport, 3 runs (12 atoms, 16 bands): from 15 s (166 irreducible k-points) to 21 s (287 irreducible k-points) on 4 vCPUs (AMD EPYC), summing to 54 s.", "BoltzTraP2, band interpolation and search for valleys (12 atoms, 16 bands, 88 irreducible k-points): 2 s on 4 vCPUs (AMD EPYC).", "Together these used 45 vCPU-minutes."]}}